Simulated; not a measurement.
{"material": "amorphous Al₆₆Si₂₃Ta₁₁ oxide", "family": "silicate, aluminate and oxynitride glasses", "design": {"Al": 66, "Mg": 0, "Sr": 0, "La": 0, "Y": 0, "Sc": 0, "Ta": 11, "Ti": 0, "nitrogen": 0}, "nominal_atomic_percent": {"Al": 24.22, "Si": 8.44, "Ta": 4.04, "O": 63.3}, "method": "A learned potential (a NEP fitted to r²SCAN) cooled 16 melts of about 401 atoms from 3419 K at 7 K/ps in LAMMPS. Anions were kept from pairing in the melts, and any percentage of N in the name is of the anions. The densities and neighbours are the potential's, at 300 K, over the 16 that stayed amorphous. The mean coordination counts the anions around a cation, which lie within 2.4 Å of Al, 2.1 Å of Si and 2.6 Å of Ta. The neighbours are counted in the same way. The rest are means over small cells, which the potential quenched faster. r²SCAN in the DFT code relaxed the atoms without spin, in a cell whose volume the potential had set, and HSE06 was run on the result. A gap lies between a cell's highest filled and lowest empty levels at Γ, so tail and defect states count. The formation energy is from the elements' crystals and O₂ and N₂ molecules, with no correction. The quench is many orders of magnitude faster than any real melt's, and the glass has no hydrogen or pores, so a deposited film may be denser or lighter. This composition may crystallise or unmix when it is really melted.", "check_against_measurements": {"summary": "This method's density was compared with 56 measurements on bulk silicate, aluminate and oxynitride glasses, of which 23 were new after the potential's last refit. It was 4% low on average and 11% low at worst, in the only glass with Ta, and a change between two glasses was off by 3.7% (root mean square). Only one glass had Ti, and every one with nitrogen also had Mg, Sr, Sc, Y or La. The number density is the same quantity over the known mean mass, so it has the same errors. No deposited film was compared, and nor was any gap, formation energy or coordination number.", "properties": {"density": {"bar": "met", "least_change_taken_as_resolved": "8%"}, "number density": {"bar": "met", "least_change_taken_as_resolved": "8%"}}}, "density_g_per_cm3": {"mean": 3.388, "standard_error": 0.01}, "atoms_per_nm3": {"mean": 77.457, "standard_error": 0.246}, "mean_coordination": {"mean": 4.421, "standard_error": 0.013}, "formation_energy_ev_per_atom": {"mean": -3.04, "standard_error": 0.002}, "r2scan_gap_ev": {"mean": 3.952, "standard_error": 0.054}, "hse06_gap_ev": {"mean": 5.162, "standard_error": 0.05}, "each_glass_density_g_per_cm3": [3.379, 3.421, 3.344, 3.361, 3.407, 3.384, 3.417, 3.404, 3.475, 3.383, 3.368, 3.38, 3.4, 3.359, 3.297, 3.43], "neighbours": {"Al": {"O": {"number": 4.414, "distance_angstrom": 1.82}}, "Si": {"O": {"number": 4.015, "distance_angstrom": 1.634}}, "Ta": {"O": {"number": 5.309, "distance_angstrom": 1.979}}}, "small_cells": {"asked": 6, "relaxed": 6, "with_hse06": 6, "whose_relaxation_ended_early": 0, "with_crystalline_order": 0}, "run_times": ["a learned potential's quench at 7 K/ps in LAMMPS, 4 melts to a run, 4 runs (398 to 403 atoms): 2,978 to 4,838 s each on 4 vCPUs (AMD EPYC).", "a learned potential's quench of 6 small cells in LAMMPS (79 atoms): 306 s on 4 vCPUs (AMD EPYC).", "r²SCAN relaxation, 6 runs (79 to 82 atoms): 27 to 90 s each on 16 vCPUs (AMD EPYC, Intel Xeon).", "r²SCAN single point, 6 runs (79 to 82 atoms): 7 to 13 s each on 16 vCPUs (Intel Xeon).", "HSE06 single point, 6 runs (79 to 82 atoms): 23 to 41 s each on 16 vCPUs (Intel Xeon)."]}